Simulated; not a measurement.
{"material": "A monolayer of SnSiS₂ (Si and S above, Sn and S below), of SnS's type", "series": ["Monolayers of SnS's type, with X and S above, Sn and S below: the element X changes", "Monolayers of SnS's type, with Si and S above, X and S below: the element X changes", "Monolayers of SnS's type, with Si and X above, Sn and X below: the element X changes", "Monolayers of SnS's type, with Si and X above, Sn and S below: the element X changes", "Monolayers of SnS's type, with Si and S above, Sn and X below: the element X changes"], "method": "Plane-wave PAW DFT in VASP, with static nuclei and a dipole correction, for a free-standing layer. It's relaxed in r²SCAN+rVV10 at 500 eV and 10×10 k-points, and everything is relaxed again in each of r²SCAN, PBEsol and LDA. The polar form's lattice is relaxed. HSE06 gives single points on the r²SCAN+rVV10 structures, at 350 eV and 8×8 k-points. Levels are generalised Kohn–Sham ones, on the mesh and the lines of symmetry, or for HSE06 on its mesh and at the main method's edges and valleys. Spin–orbit coupling is left out unless it's named, and starts with spin were tried in r²SCAN+rVV10. The layer's type of structure is assumed, and it may never have been made in that form. The polar form is tested by shaking it and relaxing it again without symmetry, in one cell. A reversal is the same in every cell, on the polar form's lattice. Its path is a climbing-image elastic band without symmetry, by way of the lowest of several forms that lie midway between the polarities. Any other of those that lies under that band's top gets a band too, and the lowest top, to within 1%, is the barrier. It's tested for a lower way beside it, by its curvatures or, if it's a midway form, by a shake. HSE06's barrier is only the highest of its energies at the summits and wells of r²SCAN+rVV10's path, and not its own saddle's. Real layers switch by nuclei and moving walls, so the barrier gives no coercive field or Curie temperature. The FFT grids are set by hand, so that compared runs share them, and VASP warns wherever one is under its accurate size.", "definitions": "The layer has two puckered planes, in a rectangular cell of 4 atoms. Its polar shift is the metals' along x (armchair), against the chalcogens that they face across the layer. The polarisation is the dipole per area, from Berry phases on the straight way from no shift, and the effective charge is a metal's share of that dipole over the shift. The potential's step is the electrostatic potential in the vacuum above less that below, and so is positive where the dipole points up. An electron's vacuum level is that much higher below than above. The barrier is the top of the path over the polar form, with that form's lattice held. A free lattice could instead turn its polar axis by way of the form with the shift along the diagonal, which lies far lower.", "known_errors": ["Against measurements, r²SCAN+rVV10's mean absolute error, as a share of their mean, is 0.4% for lattice constants (16 values; 8% in changes between like cases, with 15 of 16 the right way; mark met); 21% for polar displacements in the types of NbOI₂ and CuInP₂S₆ (8 values, mostly too low; 33% in changes between like cases, with 5 of 5 the right way; mark missed); 5% for the metals' pairing in NbOI₂'s type (3 values, mostly too high; 16% in changes between like cases, with 3 of 3 the right way; mark met); and it's right on whether one cell is polar, antipolar or centred for 17 of 17 compounds (mark met). The marks are our own, and were set beforehand. Nearly all those measurements are of bulk crystals, and some at room temperature. They don't include the lattices of SnS, SnSe, GeS or GeSe, on which the methods differ far more.", "Polarisations and barriers weren't checked against measurements. In an early sample of these monolayers, r²SCAN+rVV10's barriers differ from the RPA's by 4.6% (4 cases, mostly above, and 8% at worst). A barrier depends steeply on the lattice. Repeats with other shakes and four times the search found no lower form, and moved the relaxed barriers by up to 0.2 meV a cell in SnS, GeSe and In₂Se₃, and 2.5 meV (0.9%) in CuInP₂S₆.", "In an early sample, Quantum ESPRESSO differs from VASP by 0.1% (2 cases, mostly below, and 0.8% at worst) in the polarisation, and 3.0% (2 cases, and 47% at worst) in the barrier. Each such percentage is the sum of the differences' sizes over the sum of the values'. A later case can differ by more than the sample's worst.", "Band edges and gaps weren't checked against measurements. These methods' gaps, HSE06's included, are usually under a free layer's quasiparticle gap."], "doubts": ["Some of these results are doubtful; see the notes after them."], "verdict": {"r²SCAN+rVV10": "The polar form is a local minimum.", "r²SCAN": "The polar form is a local minimum.", "PBEsol": "The polar form is a local minimum.", "LDA": "The polar form is a local minimum.", "methods_agree_on_whether_it_has_a_stable_polar_form": "yes", "lower_forms": "Another form, listed below or met on the path of reversal, lies under it by at least 222 meV a cell in r²SCAN+rVV10, 215 meV a cell in r²SCAN, 308 meV a cell in PBEsol and 221 meV a cell in LDA."}, "form_relaxed_from_a_polar_start": {"r²SCAN+rVV10": {"lattice_A": [4.734, 3.56], "thickness_A": 2.72, "polar_shift_A": 0.719}, "r²SCAN": {"lattice_A": [4.843, 3.56], "thickness_A": 2.71, "polar_shift_A": 0.776}, "PBEsol": {"lattice_A": [4.431, 3.611], "thickness_A": 2.7, "polar_shift_A": 0.533}, "LDA": {"lattice_A": [4.274, 3.62], "thickness_A": 2.74, "polar_shift_A": 0.471}, "r²SCAN+rVV10_bonds_A": ["Sn: 2 S at 2.58, 1 S at 2.60, 2 S at 3.47", "Si: 1 S at 2.30, 2 S at 2.34"], "polarisation_pC_per_m": {"r²SCAN+rVV10": 536.0, "r²SCAN": 546.0, "PBEsol": 468.0, "LDA": 438.0, "HSE06": 535.0}, "effective_charge_e": {"r²SCAN+rVV10": 3.9, "r²SCAN": 3.8, "PBEsol": 4.4, "LDA": 4.5, "HSE06": 3.9}, "potential's_step_V": {"r²SCAN+rVV10": -1.119, "r²SCAN": -1.125, "PBEsol": -1.063, "LDA": -1.012, "HSE06": -1.165}, "gap_eV": {"r²SCAN+rVV10": 1.182, "r²SCAN": 1.223, "PBEsol": 0.736, "PBEsol with spin–orbit coupling": 0.724, "LDA": 0.736, "HSE06": 1.549}, "valence_and_conduction_edges_against_the_vacuum_above_eV": {"r²SCAN+rVV10": [-5.833, -4.651], "r²SCAN": [-5.859, -4.636], "PBEsol": [-5.347, -4.611], "PBEsol with spin–orbit coupling": [-5.345, -4.621], "LDA": [-5.364, -4.629], "HSE06": [-6.1, -4.551]}, "their_places": {"r²SCAN+rVV10": ["Γ", "Y"], "PBEsol with spin–orbit coupling": ["0.78 of the way from Γ to X", "0.91 of the way from Γ to Y"], "HSE06": ["Γ", "Y"]}}, "other_forms'_energies_on_that_lattice_meV_per_cell": {"with no polar shift": {"r²SCAN+rVV10": 980.66, "r²SCAN": 1129.2, "PBEsol": 453.9, "LDA": 336.8, "HSE06": 998.85}, "with the shift turned along y": {"r²SCAN+rVV10": 881.08, "r²SCAN": 995.5, "PBEsol": 415.95, "LDA": 305.91}, "with the cell's two metals shifted opposite ways": {"r²SCAN+rVV10": 248.85, "r²SCAN": 256.62, "PBEsol": "relaxes to the polar form", "LDA": "relaxes to the polar form"}, "relaxed from a start with the two planes slid opposite ways, and the metals close together between the chalcogens": {"r²SCAN+rVV10": -221.84, "r²SCAN": -215.02, "PBEsol": -307.82, "LDA": -220.73}}, "other_forms'_energies_on_their_own_lattices_meV_per_cell": {"with no polar shift": {"r²SCAN+rVV10": 347.7, "r²SCAN": 394.06, "PBEsol": 160.22, "LDA": 140.76}, "with the shift along the diagonal": {"r²SCAN+rVV10": 174.63, "r²SCAN": 203.49, "PBEsol": 63.71, "LDA": 55.32}}, "reversal_with_the_lattice_held": {"barrier_meV_per_cell": {"r²SCAN+rVV10": 821.62, "r²SCAN": 912.08, "PBEsol": 416.12, "LDA": 306.1, "HSE06": 840.54}, "methods_agree_that_the_top_is_above_the_polar_form": "yes", "route": {"r²SCAN+rVV10": "Relaxed along its whole length. At its top the upper and lower metals' shifts are 0.01 and −0.37 Å along x, and their mean is 0.37 Å along y.", "r²SCAN": "Relaxed along its whole length. At its top the upper and lower metals' shifts are −0.02 and −0.39 Å along x, and their mean is 0.41 Å along y.", "PBEsol": "Relaxed along its whole length. At its top the shift is turned along y.", "LDA": "Relaxed along its whole length. At its top the shift is turned along y."}, "r²SCAN+rVV10_path": {"distance_over_all_atoms_A": [0.0, 0.33, 0.74, 1.14, 1.47, 1.91, 2.25, 2.71, 3.26, 3.61], "energy_meV_per_cell": [0.0, 196.6, 335.4, 256.1, 258.5, 271.9, 497.1, 821.6, 245.4, 0.0], "polar_shift_A": [0.72, 0.51, 0.23, 0.14, 0.12, 0.15, 0.09, -0.18, -0.54, -0.72], "bonds_at_the_top_A": ["Sn: 1 S at 2.50, 2 S at 2.68, 2 S at 3.30", "Si: 1 S at 2.22, 1 S at 2.56, 1 S at 2.61, 1 S at 3.43"], "largest_force_left_at_the_top_eV_per_A": 0.012}}, "other_forms_in_larger_cells": {"search": "The learned potential PET-MAD relaxed 96 shaken starts in cells of 1×1, 2×1, 1×2, 3×1 and 2×2, on the polar form's lattice. r²SCAN+rVV10 then roughly relaxed its lowest other forms, which can lead back to one that is listed above.", "r²SCAN+rVV10": [{"cell": "2×2", "energy_over_the_polar_form_meV_per_cell": -169.0, "space_group_within_0.1_A": "P1", "size_of_its_step_V": 0.92, "thickness_A": 3.31}, {"cell": "2×2", "energy_over_the_polar_form_meV_per_cell": -27.0, "space_group_within_0.1_A": "P1", "size_of_its_step_V": 0.83, "thickness_A": 3.23}]}, "r²SCAN+rVV10_structure_relaxed_from_a_polar_start": {"cell_A": [[4.7337, 0.0, 0.0], [0.0, 3.5597, 0.0], [0.0, 0.0, 17.0]], "fractional_positions": {"Si": "0.1257 0.0000 0.5801", "Sn": "0.6171 0.5000 0.4199", "S": "0.4427 0.5000 0.5648; 0.9963 0.0000 0.4496"}}, "notes_on_the_results": {"doubts": ["In PBEsol the Berry phase can't be followed from no shift, as when the gap closes on the way. A polarisation is then given only if its last points are smooth, on the smallest branch that points the way in which it grows.", "In r²SCAN+rVV10, r²SCAN, PBEsol and LDA the gap closes with no polar shift or at the top, so those energies depend more on the k-mesh."]}, "run_times": ["r²SCAN+rVV10 relaxation in VASP, 2 runs (4 atoms): 725 to 773 s each on 8 vCPUs (AMD EPYC, Intel Xeon).", "r²SCAN+rVV10 relaxation in VASP, 10 runs (4 atoms): 178 to 961 s each on 16 vCPUs (AMD EPYC, Intel Xeon).", "r²SCAN+rVV10 single point and bands in VASP (4 atoms): 131 s on 32 vCPUs (AMD EPYC).", "r²SCAN+rVV10 elastic band in VASP, 2 runs (4 atoms): 616 to 2,004 s each on 32 vCPUs (AMD EPYC).", "r²SCAN+rVV10 Berry phases in VASP (4 atoms): 441 s on 32 vCPUs (Intel Xeon).", "r²SCAN relaxation in VASP, 10 runs (4 atoms): 133 to 1,193 s each on 16 vCPUs (AMD EPYC, Intel Xeon).", "r²SCAN single point and bands in VASP (4 atoms): 203 s on 32 vCPUs (AMD EPYC).", "r²SCAN relaxation in VASP (4 atoms): 620 s on 8 vCPUs (Intel Xeon).", "r²SCAN elastic band in VASP, 2 runs (4 atoms): 930 to 1,938 s each on 32 vCPUs (AMD EPYC, Intel Xeon).", "r²SCAN Berry phases in VASP (4 atoms): 287 s on 32 vCPUs (AMD EPYC).", "PBEsol relaxation in VASP, 9 runs (4 atoms): 59 to 646 s each on 8 vCPUs (AMD EPYC, Intel Xeon).", "PBEsol single point and bands in VASP (4 atoms): 40 s on 16 vCPUs (Intel Xeon).", "PBEsol single point and bands with spin–orbit coupling in VASP (4 atoms): 1,030 s on 32 vCPUs (AMD EPYC).", "PBEsol relaxation in VASP, 2 runs (4 atoms): 254 to 257 s each on 16 vCPUs (AMD EPYC).", "PBEsol elastic band in VASP (4 atoms): 1,867 s on 32 vCPUs (AMD EPYC).", "PBEsol Berry phases in VASP (4 atoms): 239 s on 16 vCPUs (AMD EPYC).", "LDA relaxation in VASP, 9 runs (4 atoms): 121 to 639 s each on 8 vCPUs (AMD EPYC, Intel Xeon).", "LDA single point and bands in VASP (4 atoms): 62 s on 16 vCPUs (AMD EPYC).", "LDA relaxation in VASP, 2 runs (4 atoms): 447 to 986 s each on 16 vCPUs (AMD EPYC).", "LDA elastic band in VASP (4 atoms): 1,978 s on 32 vCPUs (AMD EPYC).", "LDA Berry phases in VASP (4 atoms): 217 s on 16 vCPUs (AMD EPYC).", "HSE06 single point in VASP, 5 runs (4 atoms): 526 to 1,035 s each on 32 vCPUs (AMD EPYC).", "r²SCAN+rVV10 single points with spin in VASP, 2 runs (4 atoms): 363 to 606 s each on 16 vCPUs (AMD EPYC).", "HSE06 Berry phases in VASP (4 atoms): 684 s on 16 vCPUs (AMD EPYC).", "a search for other forms with the learned potential PET-MAD (16 atoms): 94 s on 16 vCPUs (AMD EPYC).", "r²SCAN+rVV10 relaxation in VASP, 2 runs (16 atoms): 385 to 538 s each on 32 vCPUs (AMD EPYC).", "r²SCAN+rVV10 single points in VASP (16 atoms): 197 s on 16 vCPUs (AMD EPYC)."]}